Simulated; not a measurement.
{"material": "amorphous SiO₂/largely crystalline HfO₂ with an oxide layer of 50% Lu and 50% Mg", "family": "dipole layers between amorphous silica and largely crystalline hafnia", "design": {"dopant": "Mg", "codopant": "Lu", "share": 50}, "added_cations_1e14_per_cm2": {"Lu": 3.63, "Mg": 3.63}, "method": "Learned potentials made this structure. NEP89 quenched the two films, and PET-MAD relaxed them, and then, with every mass set to 25 u, melted the middle of the stack at 5000 K, held it at 3200 K for 4.5 ps, cooled it to 1400 K in 9 ps and then to 100 K, and relaxed it. r²SCAN at 500 eV (PAW, Γ point, dipole correction) then relaxed it for up to 12 steps, towards 0.12 eV/Å. Atoms tagged 0 stayed where the potentials put them, and those tagged 2 moved as one body. The undoped stacks' and crystalline oxides' values were calculated beforehand in the DFT code, with the same PAW files. A threshold shift is the vacuum step of a blank, which is the same stack with a layer of HfO₂, less this stack's.", "check_against_measurements": "This method missed its check: for six elements, differences between mean shifts were 0.32 V off, where 0.25 was allowed and predicting no change gives 0.44. That supports a large change's direction, and not its size. The other quantities are unchecked. No measured shift was compared for Lu.", "limits": "There is no silicon channel, gate metal or fixed charge, and the layer was put at the interface by hand. The potentials have no explicit long-range electrostatics. PET-MAD's energies favour large dipoles more than r²SCAN's do, so it probably exaggerates differences between layers. The slab's free faces can set its gap. The melt's height is fixed by an assumed volume for each oxide, which the added thickness mostly repeats.", "note": "This is one small glass. Its step scatters from glass to glass by 0.6 to 1.2 V, depending on the layer, so only the mean of many is a prediction. A state's shares are as the DFT code divides it among the atoms, and another division would give other shares.", "zero_of_the_shifts": "The blank only adds HfO₂ to HfO₂, which should shift nothing, yet its vacuum step lies 0.26 ± 0.05 V from that of the stack with no layer, for an unknown cause. So the zero of these shifts is unsure by about that much, and those from the blank were mostly more negative than the measured ones.", "threshold_shift_of_all_cells_V": {"mean": -0.289, "standard_error": 0.077, "cells": 128, "mean_from_the_stack_with_no_layer": -0.025}, "r2SCAN": {"vacuum_step_hafnia_less_silica_eV": -0.179, "slab_gap_eV": 3.618, "highest_filled_state_shares": {"O": 0.95, "Si": 0.0, "Hf": 0.05, "Mg": 0.0, "Lu": 0.0}, "lowest_empty_state_shares": {"O": 0.58, "Si": 0.04, "Hf": 0.17, "Mg": 0.03, "Lu": 0.18}, "threshold_shift_V": -1.236, "largest_force_left_eV_per_angstrom": 0.469, "dopants": {"Lu": {"effective_coordination_number": 5.0, "oxygen_bond_angstrom": 2.222, "share_of_its_oxygens_on_Si": 0.28, "share_of_its_oxygens_on_Hf": 0.89}, "Mg": {"effective_coordination_number": 4.29, "oxygen_bond_angstrom": 2.077, "share_of_its_oxygens_on_Si": 0.59, "share_of_its_oxygens_on_Hf": 0.59}}, "Si_O_Si_bridges": 41, "oxygens_on_one_Si": 14, "O_O_bonds": 0}, "structure_from_the_learned_potentials": {"cell_angstrom": [10.5, 10.5, 28.0], "elements": "O O O O O Si Si O Si Si Si O Si Si O O O Si O Si Si O O Si Si Si O O O O O Si O O O O O O O O Si O O O Si O O O O O O O O Si O O O Si Si O Si Si Si O Si O Si O O O O O Hf O O O Hf O Hf O O O O O O O Hf O O O Hf Hf O O O O Hf O O O O O O Hf Hf O Hf O Hf O O Hf O O Hf Hf O O Hf O Hf O Hf O Hf O Hf O O Hf O Hf O O Hf O O O O O O O Hf Hf Mg Lu O Lu Mg Mg O O O O O O O O O Mg Lu Lu", "tags": "101011000000111100101101001100010011001110100001010111001011010010110110211222221212112212212221212111111112222111222112211211122212121221211211111111111111111111", "positions_angstrom": [[9.347, 7.466, 9.878], [6.463, 9.793, 5.04], [8.36, 6.03, 11.98], [7.145, 3.904, 5.421], [3.319, 5.264, 15.358], [9.255, 0.835, 8.754], [5.062, 9.721, 5.878], [4.737, 3.018, 5.964], [2.286, 0.317, 5.958], [1.471, 7.931, 7.227], [6.609, 5.971, 8.313], [3.157, 4.156, 7.694], [1.928, 5.483, 11.748], [8.617, 6.151, 10.364], [1.168, 8.16, 8.813], [9.983, 2.691, 16.673], [5.326, 6.929, 7.939], [5.747, 4.28, 6.156], [1.87, 4.218, 12.784], [3.699, 2.698, 7.154], [0.026, 8.632, 9.858], [7.634, 0.479, 11.763], [3.79, 0.089, 5.322], [0.72, 1.747, 16.327], [8.681, 3.822, 5.989], [6.807, 9.943, 8.307], [4.261, 1.054, 10.79], [5.293, 9.693, 12.174], [4.597, 8.189, 5.768], [6.177, 4.528, 7.706], [0.676, 4.201, 8.333], [4.133, 2.416, 9.918], [8.748, 3.639, 7.609], [8.982, 10.395, 5.101], [2.826, 6.717, 12.296], [7.041, 5.951, 9.874], [1.889, 9.407, 6.669], [8.011, 6.479, 7.592], [9.72, 2.194, 9.537], [9.75, 10.0, 9.488], [2.16, 4.134, 9.008], [4.516, 2.015, 8.373], [1.251, 0.742, 17.516], [9.978, 0.842, 7.317], [9.97, 1.032, 5.701], [5.452, 10.163, 7.417], [8.366, 7.775, 5.278], [2.508, 2.758, 9.794], [2.732, 6.909, 6.974], [0.658, 8.88, 11.297], [0.962, 0.732, 5.094], [4.947, 3.616, 10.554], [5.746, 1.758, 12.896], [7.356, 1.842, 12.705], [9.45, 2.54, 5.342], [2.49, 1.681, 6.831], [7.505, 8.437, 12.286], [7.912, 9.303, 5.619], [6.788, 9.616, 11.427], [6.621, 9.294, 9.822], [9.066, 6.73, 6.333], [7.327, 6.933, 12.944], [4.341, 6.862, 6.629], [4.889, 5.607, 5.724], [4.584, 0.749, 12.336], [9.337, 5.275, 5.651], [9.75, 3.667, 8.862], [7.628, 0.828, 8.639], [0.046, 7.358, 6.663], [2.251, 5.271, 10.159], [9.327, 4.706, 10.073], [7.828, 9.237, 7.253], [9.595, 9.337, 21.42], [9.041, 10.454, 16.866], [8.517, 5.101, 16.72], [0.207, 0.587, 21.141], [6.926, 7.587, 22.511], [5.775, 2.337, 22.95], [4.335, 2.335, 21.431], [2.967, 9.328, 22.893], [0.481, 0.637, 15.11], [0.522, 5.837, 22.956], [1.981, 2.543, 15.659], [5.775, 5.84, 22.95], [4.406, 0.468, 16.526], [6.353, 0.357, 18.468], [6.927, 4.088, 22.516], [2.965, 5.832, 22.904], [4.108, 9.091, 19.285], [0.208, 4.085, 21.144], [9.592, 2.337, 21.423], [2.778, 7.45, 18.929], [2.93, 0.585, 20.945], [5.455, 4.085, 21.134], [2.966, 2.328, 22.909], [9.705, 4.418, 14.347], [9.593, 5.837, 21.419], [4.08, 2.229, 19.202], [0.523, 2.334, 22.96], [9.46, 5.798, 19.26], [9.164, 9.377, 19.158], [9.676, 7.652, 17.055], [7.78, 3.287, 12.12], [8.153, 3.444, 15.636], [1.632, 4.396, 14.823], [4.196, 5.898, 19.391], [0.989, 7.882, 12.958], [5.456, 7.583, 21.125], [4.338, 5.833, 21.43], [2.932, 7.573, 20.945], [8.214, 2.341, 22.888], [0.312, 9.337, 17.517], [6.483, 4.163, 15.01], [0.406, 6.088, 11.927], [1.675, 7.582, 22.53], [1.673, 4.082, 22.536], [8.183, 4.087, 20.931], [7.844, 6.781, 14.449], [2.904, 7.307, 15.435], [8.182, 0.591, 20.931], [6.924, 0.588, 22.514], [7.297, 2.306, 17.173], [9.632, 6.32, 15.465], [8.214, 9.338, 22.881], [3.249, 4.225, 18.82], [1.715, 5.65, 18.697], [5.307, 1.938, 17.56], [2.93, 4.075, 20.952], [0.524, 9.335, 22.957], [4.34, 9.333, 21.422], [9.427, 2.382, 19.245], [1.675, 0.583, 22.532], [8.139, 1.61, 14.135], [0.211, 7.588, 21.136], [10.487, 4.286, 18.262], [5.775, 9.337, 22.944], [8.215, 5.841, 22.883], [3.888, 7.346, 17.214], [8.185, 7.585, 20.928], [1.853, 8.825, 16.344], [1.315, 8.831, 19.052], [5.453, 0.587, 21.129], [8.3, 0.865, 18.579], [8.443, 7.457, 18.735], [6.169, 4.526, 11.64], [5.466, 5.635, 16.081], [1.095, 6.484, 14.575], [9.12, 10.274, 14.777], [9.519, 4.438, 12.409], [2.214, 1.22, 19.19], [5.886, 6.346, 12.528], [3.385, 0.78, 13.334], [2.625, 8.723, 13.882], [9.969, 8.458, 14.15], [1.557, 3.08, 18.642], [0.589, 5.061, 16.493], [4.805, 7.462, 14.844], [4.682, 3.927, 17.344], [6.755, 7.512, 17.793], [4.413, 7.716, 12.906], [2.71, 0.123, 15.136], [5.29, 9.09, 17.647]]}, "structure_after_r2SCAN": {"cell_angstrom": [10.5, 10.5, 28.0], "elements": "O O O O O Si Si O Si Si Si O Si Si O O O Si O Si Si O O Si Si Si O O O O O Si O O O O O O O O Si O O O Si O O O O O O O O Si O O O Si Si O Si Si Si O Si O Si O O O O O Hf O O O Hf O Hf O O O O O O O Hf O O O Hf Hf O O O O Hf O O O O O O Hf Hf O Hf O Hf O O Hf O O Hf Hf O O Hf O Hf O Hf O Hf O Hf O O Hf O Hf O O Hf O O O O O O O Hf Hf Mg Lu O Lu Mg Mg O O O O O O O O O Mg Lu Lu", "tags": "101011000000111100101101001100010011001110100001010111001011010010110110211222221212112212212221212111111112222111222112211211122212121221211211111111111111111111", "positions_angstrom": [[9.354, 7.422, 9.897], [6.463, 9.793, 5.04], [8.406, 5.944, 11.979], [7.145, 3.904, 5.421], [3.402, 4.924, 15.026], [9.272, 0.806, 8.766], [5.062, 9.721, 5.878], [4.737, 3.018, 5.964], [2.286, 0.317, 5.958], [1.471, 7.931, 7.227], [6.609, 5.971, 8.313], [3.157, 4.156, 7.694], [2.003, 5.257, 11.669], [8.562, 6.118, 10.357], [1.171, 8.147, 8.81], [9.879, 2.294, 16.363], [5.326, 6.929, 7.939], [5.747, 4.28, 6.156], [1.932, 3.923, 12.589], [3.699, 2.698, 7.154], [0.02, 8.583, 9.863], [7.634, 0.232, 11.674], [3.79, 0.089, 5.322], [0.621, 1.368, 16.019], [8.681, 3.822, 5.989], [6.807, 9.943, 8.307], [4.164, 0.865, 10.678], [5.238, 9.521, 12.074], [4.597, 8.189, 5.768], [6.177, 4.528, 7.706], [0.676, 4.201, 8.333], [4.079, 2.322, 9.94], [8.748, 3.639, 7.609], [8.982, 10.395, 5.101], [2.888, 6.45, 12.317], [7.024, 6.067, 9.85], [1.889, 9.407, 6.669], [8.011, 6.479, 7.592], [9.749, 2.172, 9.53], [9.772, 9.967, 9.486], [2.163, 4.083, 8.979], [4.516, 2.015, 8.373], [1.182, 0.289, 17.136], [9.978, 0.842, 7.317], [9.97, 1.032, 5.701], [5.452, 10.163, 7.417], [8.366, 7.775, 5.278], [2.462, 2.678, 9.728], [2.732, 6.909, 6.974], [0.654, 8.794, 11.308], [0.962, 0.732, 5.094], [4.836, 3.435, 10.794], [5.712, 1.58, 12.743], [7.345, 1.581, 12.583], [9.45, 2.54, 5.342], [2.49, 1.681, 6.831], [7.393, 8.242, 12.302], [7.912, 9.303, 5.619], [6.741, 9.402, 11.367], [6.604, 9.176, 9.756], [9.066, 6.73, 6.333], [7.284, 6.7, 12.942], [4.341, 6.862, 6.629], [4.889, 5.607, 5.724], [4.518, 0.564, 12.216], [9.337, 5.275, 5.651], [9.751, 3.646, 8.85], [7.638, 0.805, 8.681], [0.046, 7.358, 6.663], [2.372, 5.224, 10.081], [9.253, 4.658, 10.038], [7.828, 9.237, 7.253], [9.486, 8.851, 21.112], [8.978, 10.026, 16.594], [8.491, 4.667, 16.533], [0.099, 0.101, 20.832], [6.818, 7.101, 22.203], [5.666, 1.851, 22.642], [4.227, 1.849, 21.122], [2.858, 8.842, 22.584], [0.37, 0.308, 14.758], [0.414, 5.351, 22.648], [1.92, 2.156, 15.409], [5.667, 5.354, 22.642], [4.324, 0.056, 16.238], [6.256, -0.147, 18.108], [6.818, 3.602, 22.208], [2.857, 5.346, 22.596], [4.035, 8.597, 18.925], [0.1, 3.599, 20.835], [9.483, 1.851, 21.115], [2.648, 7.019, 18.643], [2.821, 0.099, 20.637], [5.346, 3.599, 20.826], [2.858, 1.842, 22.601], [9.586, 4.11, 14.116], [9.485, 5.351, 21.111], [3.986, 1.761, 18.902], [0.414, 1.848, 22.652], [9.35, 5.333, 18.984], [9.037, 8.888, 18.859], [9.649, 7.179, 16.877], [7.746, 3.036, 12.051], [8.064, 3.086, 15.389], [1.708, 4.039, 14.625], [4.08, 5.429, 19.096], [0.975, 7.59, 12.834], [5.348, 7.097, 20.817], [4.229, 5.347, 21.122], [2.824, 7.087, 20.636], [8.105, 1.855, 22.58], [0.214, 8.889, 17.319], [6.444, 3.892, 14.616], [0.476, 5.86, 11.78], [1.566, 7.096, 22.221], [1.565, 3.596, 22.228], [8.074, 3.601, 20.623], [7.776, 6.547, 14.452], [2.914, 6.943, 15.214], [8.074, 0.105, 20.623], [6.815, 0.102, 22.205], [7.19, 1.918, 16.895], [9.636, 5.916, 15.245], [8.105, 8.852, 22.573], [3.139, 3.768, 18.531], [1.593, 5.193, 18.456], [5.231, 1.501, 17.298], [2.822, 3.589, 20.644], [0.415, 8.849, 22.649], [4.231, 8.847, 21.114], [9.332, 1.882, 18.933], [1.567, 0.097, 22.223], [8.063, 1.287, 14.018], [0.102, 7.102, 20.827], [10.394, 3.833, 17.986], [5.666, 8.851, 22.635], [8.106, 5.355, 22.575], [3.819, 6.749, 16.988], [8.076, 7.099, 20.62], [1.806, 8.322, 16.219], [1.242, 8.489, 18.863], [5.344, 0.101, 20.82], [8.189, 0.374, 18.32], [8.316, 6.944, 18.439], [5.808, 3.977, 12.447], [5.503, 5.325, 15.995], [1.089, 6.117, 14.412], [9.031, 9.877, 14.525], [9.425, 4.208, 12.195], [2.127, 0.718, 18.866], [5.846, 6.076, 12.589], [3.357, 0.586, 13.251], [2.588, 8.465, 13.73], [9.941, 8.04, 14.022], [1.463, 2.596, 18.316], [0.581, 4.608, 16.238], [4.829, 7.476, 14.831], [4.65, 3.501, 17.077], [6.63, 6.936, 17.424], [4.438, 7.577, 12.838], [2.593, -0.245, 14.969], [5.172, 8.61, 17.21]]}, "run_times": ["melt and quench of 2 cells with the learned potential PET-MAD, 64 runs (162 atoms): 2,270 to 4,951 s each on 4 vCPUs (AMD EPYC, Intel Xeon).", "r²SCAN relaxation, 128 runs (162 atoms): 87 to 965 s each on 16 vCPUs (AMD EPYC, Intel Xeon).", "HSE06 single point, 4 runs (162 atoms): 624 to 1,263 s each on 16 vCPUs (AMD EPYC, Intel Xeon)."]}